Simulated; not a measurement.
{"formula": "AgGa11Sn", "space_group": "C2/m", "property": "optical response and colour of a metal", "method": {"name": "r²SCAN", "program": "dft", "known_error": "In our tests on 21 metals, its reflectance near 633 nm missed the measured one by 4 percentage points in the median, but by 19 to 28 in copper, TiN and AuAl₂, and in an earlier test by 38 in VN."}, "notes": ["The spectrum is that of independent particles, without local fields or spin–orbit coupling. The free electrons' damping isn't calculated, but taken as 0.1 eV. The transitions between bands are smeared by 0.1 eV, and their lifetimes, which would smooth peaks and dips, are left out.", "A reflectance is a flat surface's at normal incidence, and the colour is that of its mirror reflection in daylight. They and ε are means over polarisations. The film is free-standing and has that mean ε, and the sunlight is AM1.5G. The sphere is far smaller than the wavelength, and a value for a range is a mean over photon energy.", "The lowest plasmon is taken as the first energy at which ε₁ rises through zero with an ε₂ under 2, or under 5 if that zero is sharp. The strongest peak of energy loss can lie far higher. Over 8 eV ε₁ often grazes zero, so the plasmon can be many eV wide, and another zero could have counted. Its energy hasn't been tested against measurement.", "The remaining notes are on the crystal's structure and ground state.", "r²SCAN puts grey tin, the reference for Sn, about 0.1 eV per atom too far below white tin, the metal (against the real difference in Mehl et al., arXiv:2010.07168). So a metal's formation energy can be about 0.1 eV too high for each Sn atom, as our fit to measured intermetallics also finds, with a wide scatter. That changes its energy above the hull only where elemental Sn is a competing phase."], "structure": {"cell": {"a": 5.176, "b": 16.136, "c": 6.144, "beta": 100.24}, "sites": [["Ag", "2a", 0, 0, 0], ["Ga", "2b", 0, 0.5, 0], ["Ga", "4f", 0.25, 0.25, 0.5], ["Ga", "8j", 0.1535, 0.1075, 0.6983], ["Ga", "8j", 0.208, 0.3292, 0.8813], ["Sn", "2d", 0, 0.5, 0.5]], "relaxed_in": "r²SCAN", "starting_structure": "a calculated one from the Alexandria database"}, "values": {"unscreened_plasma_energy_of_free_electrons_eV": 7.03, "least_unscreened_plasma_energy_over_polarisations_eV": 6.38, "polarisation_of_plasmon_and_onset": "in the direction in which the crystal conducts best", "lowest_plasmon_eV": 13.32, "interband_onset_eV": null, "reflectance_percent": {"450 nm": 88, "550 nm": 88, "633 nm": 88, "650 nm": 88}, "permittivity_at_633_nm": {"ε1": -47, "ε2": 25}, "interband_ε2": {"0.5 eV": 274, "0.75 eV": 169, "1 eV": 106, "1.25 eV": 70, "1.5 eV": 46, "2 eV": 23, "3 eV": 6.9, "5 eV": 1.9}, "plasmonic_quality_−ε1/ε2_at_633_nm": 1.9, "colour_CIELAB": {"L*": 95, "a*": 0, "b*": 0, "C*": 0}, "sunlight_absorbed_by_an_opaque_piece_percent": 12, "daylight_through_a_10_nm_film_percent": 10, "width_of_hyperbolic_range_eV": 0.0, "absorption_of_a_small_sphere_in_water_um2_per_um3": {"400 to 700 nm": 3.6, "700 to 1350 nm": 0.97}, "mean_interband_ε2_from_800_to_2500_nm": 120}, "ground_state": {"method": "r²SCAN", "program": "dft", "energy_above_hull_meV_per_atom": 175, "magnetic_order": "none"}, "notes_on_the_results": {"notes": ["The free electrons' plasma energy is 7.03 eV (7.7 at 44° from a, 6.9 at 34° from c and 6.4 along b). The plasmon is given for light polarised in the direction in which the crystal conducts best. With the transitions between bands, the lowest plasmon lies at 13.32 eV, where that polarisation's ε₁ rises through zero and ε₂, with the free electrons' part, is 0.20.", "For light polarised in the direction in which the crystal conducts best, the ε₂ of the transitions between bands is already over 1 at 0.3 eV, the lowest energy that is looked at, so no onset is given. A clear window, in which it stays under 1 just above the plasmon, is looked for only where the plasmon lies under 5 eV.", "At 633 nm, depending on the polarisation, the reflectance runs from 86 to 91%, a contrast of 5 points.", "The absorption of a small sphere of it in water has no strong, clear peak between 0.5 and 5 eV, but rises to 59 μm² per μm³ by 5 eV. The sphere's plasmon needs ε₁ near −3.5 and a small ε₂."]}, "run_times": {"this_property": ["r²SCAN single point with independent-particle optics (13 atoms, 240 k-points, 164 bands, k·p interpolation between the k-points): 43 s on 16 vCPUs (AMD EPYC)."]}}